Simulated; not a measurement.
{"formula": "C4H8CrO5", "space_group": "C2/c", "property": "magnetic ordering temperature, exchange couplings and magnons", "method": {"name": "r²SCAN+U+rVV10 (U = 1 eV on Cr) fit to collinear orders' energies, with a classical Monte Carlo", "program": "The DFT code and UppASD 6.0.2", "known_error": "On oxides and fluorides with a U it was mostly too low, and came within a quarter of the measured ordering temperature for 7 of 9 in our first test but only 1 of 11 in a second, where it gave 0.1 to 2 times the measured one, and it was far too high for a ferromagnetic iodide."}, "notes": ["The couplings are from the energies of collinear orders, with the relaxed crystal held. 12 runs were made, in cells of up to 144 atoms. The k-meshes have 9 to 15 points.", "The Curie–Weiss temperature is much rougher than an ordering temperature, and can have the wrong sign where couplings compete.", "A coupling's neighbours are the number of such pairs that an atom of its first site has, on average.", "With the same couplings, quantum spins S would have mean-field and Curie–Weiss temperatures (S + 1)/S times as large as these classical ones.", "With a U the couplings and magnons may still be too strong. Classical spins order too low, which can hide that in the temperature.", "The remaining notes are on the crystal's structure and ground state.", "In our tests on oxides, the gap in r²SCAN with a U missed measured ones by 0.5 eV on average, and was about as often too wide as too narrow.", "r²SCAN+U+rVV10 can choose the wrong magnetic order, or give one to a crystal that really has none."], "structure": {"cell": {"a": 12.997, "b": 8.464, "c": 13.682, "beta": 116.8}, "sites": [["Cr", "8f", 0.0477, 0.0814, 0.4564], ["H", "8f", 0.061, 0.4916, 0.4177], ["H", "8f", 0.0953, 0.3936, 0.8259], ["H", "8f", 0.1195, 0.157, 0.3005], ["H", "8f", 0.1416, 0.3926, 0.2068], ["H", "8f", 0.1799, 0.4281, 0.6625], ["H", "8f", 0.1914, 0.2856, 0.3854], ["H", "8f", 0.1988, 0.4203, 0.9622], ["H", "8f", 0.2413, 0.3935, 0.1504], ["C", "8f", 0.0681, 0.2579, 0.9435], ["C", "8f", 0.1065, 0.4054, 0.9095], ["C", "8f", 0.1878, 0.0214, 0.688], ["C", "8f", 0.2113, 0.4577, 0.2021], ["O", "8f", 0.0096, 0.2717, 0.9962], ["O", "8f", 0.098, 0.1263, 0.9195], ["O", "8f", 0.1042, 0.0627, 0.1819], ["O", "8f", 0.1276, 0.212, 0.3667], ["O", "8f", 0.1876, 0.0899, 0.6054]], "relaxed_in": "r²SCAN+U+rVV10 (U = 1 eV on Cr)", "starting_structure": "a measured one from the Crystallography Open Database"}, "values": {"neel_temperature_K": null, "mean_field_temperature_K": null, "curie_weiss_temperature_K": -2160, "model_keeps_the_order": true, "magnon_bandwidth_meV": null, "mean_spins_with_what_they_induce_μB": {"Cr": 4.0}, "chief_couplings": [{"pair": "Cr–Cr", "distance_Å": 2.49, "neighbours": 1, "spins": "opposed", "J_meV": -558.2}, {"pair": "Cr–Cr", "distance_Å": 5.21, "neighbours": 1, "spins": "opposed", "J_meV": -0.11}, {"pair": "Cr–Cr", "distance_Å": 5.62, "neighbours": 1, "spins": "opposed", "J_meV": -0.12}, {"pair": "Cr–Cr", "distance_Å": 6.98, "neighbours": 2, "spins": "parallel", "J_meV": -0.03}]}, "ground_state": {"method": "r²SCAN+U+rVV10", "program": "dft", "energy_above_hull_meV_per_atom": 135, "magnetic_order": "antiferromagnetic"}, "notes_on_the_results": {"notes": ["They are fitted to E = −Σ J e·e over pairs of unit vectors, so a positive J favours parallel spins. There are 6 couplings, out to 7.4 Å, which take in those of longer bonds. Of the couplings, 2 are too small to tell from none, and taken as none. The fit misses the energies by 0.01 meV per spin, where those energies span 560 meV per spin.", "All of one atom's couplings add up to: Cr +558 meV. In such a sum each counts as positive where it favours this order. In the model, parallel spins lie 558 meV per spin above this order, with the structure held.", "In the model this order is stable against every small turn, so no spiral, canting or other order lies lower.", "In a classical Monte Carlo (UppASD) it is disordered even at a twenty-fifth of the 2160 K of mean field, so no ordering temperature or magnons are given. Its couplings of over a twentieth of the strongest join the spins only into small groups."]}, "run_times": {"this_property": ["r²SCAN+U+rVV10 single point, 12 runs (spin-polarised): from 11 s (72 atoms, 15 k-points) to 93 s (144 atoms, 12 k-points) on 16 vCPUs, summing to 7.3 min.", "UppASD, classical Heisenberg Monte Carlo temperature scan with the model's ground state and spin waves (4 spins and 10 couplings per cell, supercells of some thousands of spins): 8 s on 16 vCPUs (AMD EPYC).", "Together these used 2.0 vCPU-hours."]}}